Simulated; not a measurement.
{"material": "amorphous Ge₃₂Sb₂₀S₄₈", "family": "chalcogenide glasses", "design": {"Ge": 32, "As": 0, "Sb": 20, "Si": 0, "Ga": 0, "chalcogens": {"S": 100}}, "nominal_atomic_percent": {"Ge": 32, "Sb": 20, "S": 48.0}, "method": "A learned potential (a NEP fitted to r²SCAN-D3) cooled 16 melts of about 400 atoms from 1400 K at 0.5 K/ps in LAMMPS. The melts were cooled under 0.1 GPa, which was then released. The densities and neighbours are the potential's, at 300 K, over the 16 that stayed amorphous. The mean coordination counts an atom's neighbours, which lie within 1.18 times the sum of the covalent radii. The neighbours are counted in the same way. The rest are means over small cells, which the potential quenched faster. r²SCAN-D3 in the DFT code relaxed the atoms without spin, in a cell whose volume the potential had set, and HSE06 was run on the result. A gap lies between a cell's highest filled and lowest empty levels at Γ. The gap without tail states leaves about four orbitals per hundred atoms out of each band. The formation energy is from the elements' crystals, with no correction. The quench is many orders of magnitude faster than any real melt's, and the glass has no hydrogen or pores, so a deposited film may be denser or lighter. This composition may crystallise or unmix when it is really melted. In tests r²SCAN-D3 lowered the potential's resting cells by 20 to 75 meV/atom, so the potential's structures are approximate.", "check_against_measurements": {"summary": "This method's density was compared with 44 bulk chalcogenide glasses. It was 5% low on average and 12% low at worst, and a change between any two was off by 4.4% (root mean square). Between like glasses of one series it did no better than keeping the volume of an atom constant. The error follows the composition, for a reason that is unchecked. Ge–As–Se glasses with at most 25% Ge and at least 60% Se were 6 to 10% too light and GeS₂ 12%, while selenides with 33 to 40% Ge were within 2%, glasses with Ga within about 3%, and tellurides 0 to 5% too light. The number density is the same quantity over the known mean mass, so it has the same errors. No deposited film was compared, and nor was any gap, formation energy or coordination number.", "properties": {"density": {"bar": "met", "least_change_taken_as_resolved": "13%"}, "number density": {"bar": "met", "least_change_taken_as_resolved": "13%"}}}, "density_g_per_cm3": {"mean": 3.905, "standard_error": 0.007}, "atoms_per_nm3": {"mean": 37.342, "standard_error": 0.071}, "mean_coordination": {"mean": 2.856, "standard_error": 0.005}, "formation_energy_ev_per_atom": {"mean": -0.145, "standard_error": 0.002}, "r2scan_gap_ev": {"mean": 0.605, "standard_error": 0.099}, "r2scan_gap_without_tail_states_ev": {"mean": 1.464, "standard_error": 0.043}, "hse06_gap_ev": {"mean": 0.846, "standard_error": 0.13}, "hse06_gap_without_tail_states_ev": {"mean": 1.838, "standard_error": 0.05}, "each_glass_density_g_per_cm3": [3.883, 3.882, 3.89, 3.887, 3.96, 3.878, 3.946, 3.962, 3.932, 3.899, 3.885, 3.874, 3.888, 3.925, 3.899, 3.898], "neighbours": {"Ge": {"Ge": {"number": 0.701, "distance_angstrom": 2.541}, "Sb": {"number": 0.502, "distance_angstrom": 2.744}, "S": {"number": 2.507, "distance_angstrom": 2.307}}, "Sb": {"Ge": {"number": 0.804, "distance_angstrom": 2.744}, "Sb": {"number": 1.148, "distance_angstrom": 2.94}, "S": {"number": 1.189, "distance_angstrom": 2.521}}, "S": {"Ge": {"number": 1.671, "distance_angstrom": 2.307}, "Sb": {"number": 0.495, "distance_angstrom": 2.521}}}, "small_cells": {"asked": 6, "relaxed": 6, "with_hse06": 6, "whose_relaxation_ended_early": 0, "with_crystalline_order": 0}, "run_times": ["a learned potential's quench at 0.5 K/ps in LAMMPS, 4 melts to a run, 4 runs (400 atoms): 4,886 to 8,945 s each on 4 vCPUs (AMD EPYC, Intel Xeon).", "a learned potential's quench of 6 small cells in LAMMPS (81 atoms): 319 s on 4 vCPUs (AMD EPYC).", "r²SCAN-D3 relaxation, 6 runs (79 to 81 atoms): 89 to 298 s each on 16 vCPUs (AMD EPYC, Intel Xeon).", "r²SCAN-D3 single point, 6 runs (79 to 81 atoms): 9 to 14 s each on 16 vCPUs (AMD EPYC).", "HSE06 single point, 6 runs (79 to 81 atoms): 21 to 55 s each on 16 vCPUs (AMD EPYC, Intel Xeon)."]}